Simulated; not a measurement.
{"formula": "Ga2O3", "space_group": "R-3c", "property": "a dopant's or impurity's charge states, levels and formation energy", "of": {"defect": "interstitial Ag"}, "series": ["Guests between the atoms in Ga2O3 (R-3c)", "Ag between the atoms in different crystals"], "results": {"r²SCAN": {"method": {"name": "r²SCAN supercell at one k-point, searched from several starting structures in PBEsol, with more supplied afterwards, corrected for its size, and set against HSE06's band edges, with the energies of the states that are stable or nearly so from a larger supercell of 190 atoms", "program": "VASP 6.6.1 for the supercells and the alignment of the band edges, and our DFT code for the host's permittivities, gap in HSE06 and competing phases, with our own scripts for the search, the relaxations and the size correction", "known_error": "As it's run here, against 10 measured levels of interstitials (all in Si or Ge), this method was 0.08 eV off on average, or 7% of the gap (18% at worst), where guessing mid-gap is 27% off. Any that it didn't find in the gap (2) count as at its edge. That passed our mark. As it's run here, against 33 measured levels of 4d and 5d metals on a site (21 in Si or Ge), this method was 0.18 eV off on average, or 14% of the gap (35% at worst), and mostly too high, where guessing mid-gap is 26% off. Any that it didn't find in the gap (5) count as at its edge. That passed our mark. The tests of the method as it's run here weren't blind: the calculation, and our rules for which values count, were refined after results on those cases had been seen, though nothing was fitted to them. Formation energies were checked only for 8 interstitial 3d metals in Si, and were 0.43 eV (16%) from measured ones on average, and mostly too low.", "formation_energies": "They are VASP's, all lowered by 0.18 eV, which is our DFT code's difference from it on single points at a charge of +1, each with its own elements. That is because VASP's PAW files here are lighter. At a charge of +5 the shifted energy still lies about 0.18 eV above our DFT code's."}, "values": {"host_band_gap_in_HSE06_eV": 4.64, "stable_charges": [5, 4, 3, 2, 1, 0], "transition_levels": [{"charges": "+5/+4", "above_valence_band_eV": 0.37, "below_conduction_band_eV": 4.27}, {"charges": "+4/+3", "above_valence_band_eV": 0.8, "below_conduction_band_eV": 3.84}, {"charges": "+3/+2", "above_valence_band_eV": 1.79, "below_conduction_band_eV": 2.84}, {"charges": "+2/+1", "above_valence_band_eV": 1.99, "below_conduction_band_eV": 2.65}, {"charges": "+1/0", "rests_on": "a hydrogen-like model with r²SCAN's band mass", "above_valence_band_eV": 4.62, "below_conduction_band_eV": 0.02, "kind": "shallow donor"}], "formation_energy_with_fermi_level_at_valence_band_top_eV": {"+5": -1.94, "+4": -1.57, "+3": -0.78, "+2": 1.02, "+1": 3.01, "0": 7.63}, "formation_energy_with_fermi_level_in_mid_gap_eV": 5.33, "growth_for_these_energies": {"favours_the_defect": "most", "chemical_potentials_from_elements_at_0_K_eV": {"Ag": 0.0}, "in_equilibrium_with": ["elemental Ag"]}, "unpaired_electrons": {"+5": 0, "+4": 1, "+3": 2, "+2": 1, "+1": 0}, "capture_of_a_carrier": {"charge_before": 2, "captures": "electron", "zero_phonon_line_eV": 2.65, "relaxation_energy_eV": 1.06, "mean_phonon_energy_meV": 69, "huang_rhys_factor": 15.3, "classical_barrier_to_nonradiative_capture_eV": 0.6, "emission_peak_if_radiative_eV": 1.59, "emission_width_at_300_K_eV": 0.68}}, "bader_charges": {"method": "Bader's partition of r²SCAN's density in our DFT code, on VASP's structures and spins, in units of e. They are usually much smaller than formal charges.", "by_the_cell's_charge": {"+5": {"guest": 1.57, "nearest_neighbours": [{"element": "O", "count": 6, "mean_charge": -1.08, "in_the_perfect_crystal": -1.34}]}, "+4": {"guest": 1.42, "nearest_neighbours": [{"element": "O", "count": 6, "mean_charge": -1.15, "in_the_perfect_crystal": -1.34}]}, "+3": {"guest": 1.27, "nearest_neighbours": [{"element": "O", "count": 6, "mean_charge": -1.22, "in_the_perfect_crystal": -1.34}]}, "+2": {"guest": 0.87, "nearest_neighbours": [{"element": "Ga", "count": 2, "mean_charge": 1.96, "in_the_perfect_crystal": 2.01}, {"element": "O", "count": 6, "mean_charge": -1.26, "in_the_perfect_crystal": -1.34}]}, "+1": {"guest": 0.55, "nearest_neighbours": [{"element": "Ga", "count": 2, "mean_charge": 1.94, "in_the_perfect_crystal": 2.01}, {"element": "O", "count": 6, "mean_charge": -1.31, "in_the_perfect_crystal": -1.34}]}}}, "second_code": {"method": "Our DFT code repeated the stable states in r²SCAN as single points on VASP's structures and spins, with its own PAW files and its own energies of the elements. It then searched each for a lower electronic state, with the spin free and the atoms held. The structures, the band edges, any change in a larger supercell and any hydrogen-like estimate are taken from the first calculation, so those aren't checked.", "levels_above_valence_band": {"(+5/+4)": {"VASP_eV": 0.37, "dft_eV": 0.44, "difference_as_percent_of_the_gap": 1.6}, "(+4/+3)": {"VASP_eV": 0.8, "dft_eV": 0.81, "difference_as_percent_of_the_gap": 0.4}, "(+3/+2)": {"VASP_eV": 1.79, "dft_eV": 1.87, "difference_as_percent_of_the_gap": 1.5}, "(+2/+1)": {"VASP_eV": 1.99, "dft_eV": 2.01, "difference_as_percent_of_the_gap": 0.5}}, "formation_energy_from_the_elements_in_mid_gap": {"VASP_eV": 5.5, "dft_eV": 5.33, "difference_as_percent": -3.2}, "search_by_charge": {"+5": "It found no state more than 0.05 eV lower.", "+4": "It found no state more than 0.05 eV lower.", "+3": "It found no state more than 0.05 eV lower.", "+2": "It found no state more than 0.05 eV lower.", "+1": "It found no state more than 0.05 eV lower."}}, "g0w0": {"method": "Our DFT code ran G₀W₀ from r²SCAN, without spin–orbit coupling, on the host's own cell, with a k-mesh of 3×3×3, and on the defect's closed shells, with the supercell's 80 sites and one k-point. A closed shell's quasiparticle gives the level with the atoms held, and our own code corrects that for the cell's size, taking its charge as a point. VASP's energy of the relaxation that follows is added where an electron leaves, and subtracted where one arrives. A level that takes several electrons at once is the mean of its steps. These levels weren't converged in the cell's size or checked against measurements, and a d or f level can depend strongly on the functional from which G₀W₀ starts.", "host's_gap_eV": 5.32, "levels": {"(+5/+4)": {"r²SCAN's_level_as_percent_of_HSE06's_gap": 8, "G₀W₀'s_level_above_its_valence_band_eV": 0.29, "as_percent_of_its_gap": 5, "steps": [{"from_charge": 5, "to_charge": 4, "G₀W₀'s_level_with_the_atoms_held_eV": 0.96, "r²SCAN's_relaxation_energy_eV": 0.95, "change_in_a_larger_supercell_eV": 0.28}]}, "(+2/+1)": {"r²SCAN's_level_as_percent_of_HSE06's_gap": 43, "G₀W₀'s_level_above_its_valence_band_eV": 1.96, "as_percent_of_its_gap": 37, "steps": [{"from_charge": 1, "to_charge": 2, "G₀W₀'s_level_with_the_atoms_held_eV": 1.01, "r²SCAN's_relaxation_energy_eV": 1.01, "change_in_a_larger_supercell_eV": -0.05}]}}}}, "HSE06": {"method": {"name": "HSE06 supercell at one k-point, with the atoms relaxed from where r²SCAN left them after a search in PBEsol, and from the structures that were supplied afterwards, and corrected for its size, with r²SCAN's changes of energy in a larger supercell of 190 atoms", "program": "Our DFT code, after the semilocal runs in VASP 6.6.1, with our own scripts for the search, the relaxations and the size correction", "known_error": "As it's run here, against 9 measured levels of interstitials (all in Si or Ge), this method was 0.13 eV off on average, or 12% of the gap (28% at worst), where guessing mid-gap is 26% off. Any that it didn't find in the gap (2) count as at its edge. That missed our pass mark, since it lacked over a fifth of the levels. It gave no value for 1 more. As it's run here, against 33 measured levels of 4d and 5d metals on a site (21 in Si or Ge), this method was 0.12 eV off on average, or 10% of the gap (32% at worst), and mostly too high, where guessing mid-gap is 26% off. Any that it didn't find in the gap (6) count as at its edge. That passed our mark. The tests of the method as it's run here weren't blind: the calculation, and our rules for which values count, were refined after results on those cases had been seen, though nothing was fitted to them."}, "values": {"host_band_gap_eV": 4.64, "stable_charges": [5, 4, 3, 2, 1, 0], "transition_levels": [{"charges": "+5/+4", "above_valence_band_eV": 0.14, "below_conduction_band_eV": 4.5}, {"charges": "+4/+3", "above_valence_band_eV": 0.45, "below_conduction_band_eV": 4.19}, {"charges": "+3/+2", "above_valence_band_eV": 1.63, "below_conduction_band_eV": 3.01}, {"charges": "+2/+1", "above_valence_band_eV": 1.84, "below_conduction_band_eV": 2.79}, {"charges": "+1/0", "rests_on": "a hydrogen-like model with r²SCAN's band mass", "above_valence_band_eV": 4.62, "below_conduction_band_eV": 0.02, "kind": "shallow donor"}], "capture_of_a_carrier": {"charge_before": 2, "captures": "electron", "zero_phonon_line_eV": 2.79, "relaxation_energy_eV": 1.21, "mean_phonon_energy_meV": 72, "huang_rhys_factor": 16.9, "classical_barrier_to_nonradiative_capture_eV": 0.51, "emission_peak_if_radiative_eV": 1.58, "emission_width_at_300_K_eV": 0.74}}}, "DD-RSH-CAM": {"method": {"name": "DD-RSH-CAM supercell at one k-point, with the atoms relaxed from where r²SCAN left them after a search in PBEsol, and from the structures that were supplied afterwards, and corrected for its size, with r²SCAN's changes of energy in a larger supercell of 190 atoms", "program": "Our DFT code, after the semilocal runs in VASP 6.6.1, with our own scripts for the search, the relaxations and the size correction", "known_error": "As it's run here, against 9 measured levels of interstitials (all in Si or Ge), this method was 0.23 eV off on average, or 20% of the gap (54% at worst), and mostly too high, where guessing mid-gap is 26% off. Any that it didn't find in the gap (2) count as at its edge. That missed our pass mark, since it lacked over a fifth of the levels. It gave no value for 1 more. As it's run here, against 31 measured levels of 4d and 5d metals on a site (21 in Si or Ge), this method was 0.17 eV off on average, or 13% of the gap (32% at worst), and mostly too high, where guessing mid-gap is 25% off. Any that it didn't find in the gap (6) count as at its edge. That passed our mark. It gave no value for 2 more. The tests of the method as it's run here weren't blind: the calculation, and our rules for which values count, were refined after results on those cases had been seen, though nothing was fitted to them."}, "values": {"host_band_gap_eV": 5.89, "stable_charges": [5, 4, 3, 2, 1, 0], "further_charges_may_be_stable": true, "transition_levels": [{"charges": "+5/+4", "above_valence_band_eV": 0.58, "below_conduction_band_eV": 5.32}, {"charges": "+4/+3", "above_valence_band_eV": 0.95, "below_conduction_band_eV": 4.94}, {"charges": "+3/+2", "above_valence_band_eV": 2.48, "below_conduction_band_eV": 3.42}, {"charges": "+2/+1", "above_valence_band_eV": 2.61, "below_conduction_band_eV": 3.28}, {"charges": "+1/0", "rests_on": "a hydrogen-like model with r²SCAN's band mass", "above_valence_band_eV": 5.87, "below_conduction_band_eV": 0.02, "kind": "shallow donor"}], "capture_of_a_carrier": {"charge_before": 2, "captures": "electron", "zero_phonon_line_eV": 3.28, "relaxation_energy_eV": 1.31, "mean_phonon_energy_meV": 74, "huang_rhys_factor": 17.7, "classical_barrier_to_nonradiative_capture_eV": 0.74, "emission_peak_if_radiative_eV": 1.97, "emission_width_at_300_K_eV": 0.78}}}}, "agreement": "The functionals r²SCAN, HSE06 and DD-RSH-CAM agree that this defect can turn positive (a donor level), and that it is stable at a charge of +5, +4, +3, +2, +1 and 0. A level counts here however deep it is, and needn't dope the crystal. Further charges may be stable in DD-RSH-CAM. Of the levels that can be compared, (+5/+4) differs most: r²SCAN, HSE06 and DD-RSH-CAM put it 8%, 3% and 10% of the way up their gaps, and differ by 7% of the gap. These results aren't independent: they share the structures that were supplied, the hybrids otherwise start from r²SCAN's structures and spins, or from each other's, and try no other charge, and r²SCAN takes HSE06's band edges.", "formation_energy_from_the_elements_in_mid_gap": {"about": "The guest comes from its element at 0 K, and any atom that it replaces returns to its own, so no compound limits their chemical potentials. The Fermi level is in the middle of HSE06's gap, and each method has its own lowest charge there. The elements have r²SCAN's structures and magnetic orders in each method, but for weak moments and moves worth under 0.05 eV, and any change that r²SCAN found in a larger supercell is added in each. Unless it's noted otherwise, the r²SCAN and rev-vdW-DF2 values are VASP's, shifted by our DFT code's difference from it on single points in r²SCAN. The HSE06 value comes from the same code and supercells as its levels, with no dispersion forces. The rev-vdW-DF2 value comes from single points in VASP on r²SCAN's structures and spins, at each charge within 0.5 eV of the lowest in r²SCAN. HSE06's and rev-vdW-DF2's formation energies haven't been checked against measurements.", "r²SCAN": {"program": "VASP, shifted towards our DFT code", "charge": 1, "energy_eV": 5.33}, "HSE06": {"program": "our DFT code", "charge": 1, "energy_eV": 5.45, "by_charge_with_fermi_level_at_valence_band_top_eV": {"+5": -0.94, "+4": -0.8, "+3": -0.35, "+2": 1.28, "+1": 3.13}}, "rev-vdW-DF2": {"program": "VASP, shifted towards our DFT code", "charge": 1, "energy_eV": 5.3}, "agreement": {"on_the_sign": "they agree", "spread_eV": 0.15, "spread_as_percent_of_the_mean_size": 3}}, "explaining_quantities": {"about": "These are for the first supercell, and the charges that came out stable, except those whose energy is only an estimate. Each functional relaxes from the last one's structure, and stops once it's predicted to gain under 8 meV more (16 in r²SCAN, after its first step), so distances may be a few hundredths of an Å off its own minimum, or still the last one's. One k-point can split bonds that should be equal, by as much as 6% for a soft centre in a narrow gap, and so a splitting of that size doesn't show a real distortion. A guest's move off its site may be false too. Orbitals are Kohn–Sham ones at the supercell's one k-point, which misses the band edges, and count from that functional's own valence-band top with no correction for the cell's charge, so they aren't transition levels. The nearest atoms needn't all be bonded.", "host_band_edges_on_r²SCAN's_structure_with_the_mean_potentials_aligned": {"r²SCAN": {"valence_band_top_eV": 0.0, "conduction_band_bottom_eV": 3.54}, "HSE06": {"valence_band_top_eV": -0.8, "conduction_band_bottom_eV": 3.83}}, "host_static_permittivity_in_r²SCAN_principal_values": [12.3, 12.3, 18.1], "r²SCAN": {"moments_and_shares": "within VASP's atomic spheres", "by_charge": {"+5": {"nearest_atoms_Å": {"O": [1.98, 2.0, 2.0, 2.02, 2.02, 2.05]}, "largest_move_of_a_host_atom_Å": 2.94, "the_cell's_moment_μB": 0, "highest_filled_orbital": {"eV": -0.23, "percent_on_the_guest": 0}, "lowest_empty_orbital": {"eV": 0.74, "percent_on_the_guest": 35}}, "+4": {"nearest_atoms_Å": {"O": [1.99, 2.04, 2.04, 2.05, 2.09, 2.24]}, "largest_move_of_a_host_atom_Å": 2.93, "the_cell's_moment_μB": 1, "moment_on_the_guest_μB": 0.32, "highest_filled_orbital": {"eV": 0.34, "percent_on_the_guest": 31}, "lowest_empty_orbital": {"eV": 1.04, "percent_on_the_guest": 38}}, "+3": {"nearest_atoms_Å": {"O": [2.06, 2.08, 2.11, 2.14, 2.17, 2.25]}, "largest_move_of_a_host_atom_Å": 2.92, "the_cell's_moment_μB": 2, "moment_on_the_guest_μB": 0.77, "highest_filled_orbital": {"eV": 0.74, "percent_on_the_guest": 35}, "lowest_empty_orbital": {"eV": 1.7, "percent_on_the_guest": 45}}, "+2": {"nearest_atoms_Å": {"O": [2.11, 2.11, 2.14, 2.14, 2.26, 2.26], "Ga": [2.36, 2.37]}, "largest_move_of_a_host_atom_Å": 0.42, "the_cell's_moment_μB": 1, "moment_on_the_guest_μB": 0.41, "highest_filled_orbital": {"eV": 1.07, "percent_on_the_guest": 41}, "lowest_empty_orbital": {"eV": 1.7, "percent_on_the_guest": 47}}, "+1": {"nearest_atoms_Å": {"O": [2.2, 2.2, 2.24, 2.25, 2.29, 2.29], "Ga": [2.31, 2.32]}, "largest_move_of_a_host_atom_Å": 0.37, "the_cell's_moment_μB": 0, "highest_filled_orbital": {"eV": 1.5, "percent_on_the_guest": 51}, "lowest_empty_orbital": {"eV": 4.52, "percent_on_the_guest": 3}}}}, "HSE06": {"moments_and_shares": "Hirshfeld's and Voronoi's, in our DFT code", "by_charge": {"+5": {"nearest_atoms_Å": {"O": [1.96, 1.97, 1.97, 1.98, 1.99, 2.0]}, "largest_move_of_a_host_atom_Å": 2.94, "the_cell's_moment_μB": 0, "highest_filled_orbital": {"eV": -0.24, "percent_on_the_guest": 0}, "lowest_empty_orbital": {"eV": 2.0, "percent_on_the_guest": 32}}, "+4": {"nearest_atoms_Å": {"O": [1.96, 2.01, 2.01, 2.01, 2.09, 2.23]}, "largest_move_of_a_host_atom_Å": 2.93, "the_cell's_moment_μB": 1, "moment_on_the_guest_μB": 0.32, "highest_filled_orbital": {"eV": 0.26, "percent_on_the_guest": 23}, "lowest_empty_orbital": {"eV": 2.3, "percent_on_the_guest": 36}}, "+3": {"nearest_atoms_Å": {"O": [2.05, 2.07, 2.11, 2.12, 2.15, 2.23]}, "largest_move_of_a_host_atom_Å": 2.92, "the_cell's_moment_μB": 2, "moment_on_the_guest_μB": 0.83, "highest_filled_orbital": {"eV": 0.63, "percent_on_the_guest": 27}, "lowest_empty_orbital": {"eV": 2.89, "percent_on_the_guest": 42}}, "+2": {"nearest_atoms_Å": {"O": [2.1, 2.1, 2.12, 2.12, 2.25, 2.25], "Ga": [2.38, 2.38]}, "largest_move_of_a_host_atom_Å": 0.44, "the_cell's_moment_μB": 1, "moment_on_the_guest_μB": 0.46, "highest_filled_orbital": {"eV": 1.08, "percent_on_the_guest": 32}, "lowest_empty_orbital": {"eV": 3.11, "percent_on_the_guest": 46}}, "+1": {"nearest_atoms_Å": {"O": [2.19, 2.19, 2.23, 2.23, 2.27, 2.28], "Ga": [2.33, 2.33]}, "largest_move_of_a_host_atom_Å": 0.39, "the_cell's_moment_μB": 0, "highest_filled_orbital": {"eV": 1.6, "percent_on_the_guest": 43}, "lowest_empty_orbital": {"eV": 5.68, "percent_on_the_guest": 2}}}}, "DD-RSH-CAM": {"moments_and_shares": "Hirshfeld's and Voronoi's, in our DFT code", "by_charge": {"+5": {"nearest_atoms_Å": {"O": [1.95, 1.95, 1.97, 1.98, 2.0, 2.0]}, "largest_move_of_a_host_atom_Å": 2.94, "the_cell's_moment_μB": 0, "highest_filled_orbital": {"eV": -0.26, "percent_on_the_guest": 0}, "lowest_empty_orbital": {"eV": 3.32, "percent_on_the_guest": 33}}, "+4": {"nearest_atoms_Å": {"O": [1.96, 1.99, 2.01, 2.01, 2.13, 2.29]}, "largest_move_of_a_host_atom_Å": 2.93, "the_cell's_moment_μB": 1, "moment_on_the_guest_μB": 0.21, "highest_filled_orbital": {"eV": 0.04, "percent_on_the_guest": 18}, "lowest_empty_orbital": {"eV": 3.76, "percent_on_the_guest": 23}}, "+3": {"nearest_atoms_Å": {"O": [2.05, 2.07, 2.11, 2.11, 2.15, 2.22]}, "largest_move_of_a_host_atom_Å": 2.92, "the_cell's_moment_μB": 2, "moment_on_the_guest_μB": 0.86, "highest_filled_orbital": {"eV": 0.31, "percent_on_the_guest": 20}, "lowest_empty_orbital": {"eV": 4.4, "percent_on_the_guest": 43}}, "+2": {"nearest_atoms_Å": {"O": [2.09, 2.09, 2.11, 2.11, 2.25, 2.25], "Ga": [2.38, 2.38]}, "largest_move_of_a_host_atom_Å": 0.43, "the_cell's_moment_μB": 1, "moment_on_the_guest_μB": 0.49, "highest_filled_orbital": {"eV": 1.06, "percent_on_the_guest": 28}, "lowest_empty_orbital": {"eV": 4.79, "percent_on_the_guest": 49}}, "+1": {"nearest_atoms_Å": {"O": [2.19, 2.2, 2.23, 2.23, 2.26, 2.27], "Ga": [2.32, 2.33]}, "largest_move_of_a_host_atom_Å": 0.37, "the_cell's_moment_μB": 0, "highest_filled_orbital": {"eV": 1.43, "percent_on_the_guest": 38}, "lowest_empty_orbital": {"eV": 6.99, "percent_on_the_guest": 2}}}}}, "structure": {"host": {"relaxed_in": "r²SCAN", "relaxed_by": "our DFT code", "cell": {"a": 4.986, "c": 13.444}, "sites": [["Ga", "12c", 0, 0, 0.1446], ["O", "18e", 0.3036, 0, 0.25]], "starting_structure": "a measured one from the Crystallography Open Database"}, "defect_in_r²SCAN": {"supercell_vectors_Å": [[-4.986, -8.635, 0.0], [-9.971, 0.0, 0.0], [-4.986, -2.878, -8.962]], "the_16_nearest_atoms_from_the_guest_by_charge_Å": {"+5": [["O", 0.8, 1.57, 0.92], ["O", -0.71, 1.31, -1.33], ["O", -1.76, -0.18, 0.94], ["O", 1.53, -0.08, -1.32], ["O", 0.87, -1.55, 0.97], ["O", -0.78, -1.45, -1.23], ["Ga", 0.02, 0.0, -2.89], ["Ga", 0.02, 2.92, -0.45], ["Ga", 0.0, -2.96, -0.15], ["Ga", -2.61, -1.46, -0.47], ["Ga", 2.62, -1.47, -0.47], ["O", -1.46, 2.81, 0.96], ["O", 3.23, -0.19, 0.95], ["Ga", -2.48, 1.44, 1.8], ["Ga", 2.53, 1.4, 1.78], ["O", -1.59, -2.86, 0.98]], "+4": [["O", -1.77, -0.19, 0.88], ["O", 1.53, -0.08, -1.35], ["O", -0.73, 1.31, -1.39], ["O", 0.88, -1.6, 0.92], ["O", 0.83, 1.69, 0.9], ["O", -0.8, -1.55, -1.4], ["Ga", 0.01, -0.03, -2.87], ["Ga", 0.02, 2.9, -0.51], ["Ga", 0.0, -2.95, -0.24], ["Ga", -2.59, -1.47, -0.57], ["Ga", 2.61, -1.48, -0.53], ["O", -1.47, 2.82, 0.89], ["Ga", -2.48, 1.43, 1.73], ["O", 3.23, -0.19, 0.89], ["Ga", 2.53, 1.41, 1.72], ["O", -1.6, -2.86, 0.9]], "+3": [["O", 0.83, 1.68, 0.84], ["O", -1.88, -0.24, 0.86], ["O", 0.91, -1.68, 0.9], ["O", -0.74, 1.33, -1.5], ["O", 1.57, -0.1, -1.49], ["O", -0.79, -1.55, -1.43], ["Ga", 0.02, -0.02, -2.87], ["Ga", 0.01, 2.87, -0.59], ["Ga", 0.0, -2.95, -0.29], ["Ga", -2.59, -1.46, -0.61], ["Ga", 2.59, -1.47, -0.62], ["O", -1.49, 2.79, 0.82], ["Ga", -2.5, 1.4, 1.65], ["Ga", 2.52, 1.4, 1.65], ["O", 3.22, -0.2, 0.81], ["O", -1.6, -2.89, 0.83]], "+2": [["O", -0.83, 1.54, -1.18], ["O", 0.84, -1.54, 1.18], ["O", -0.91, -1.51, -1.22], ["O", 0.92, 1.51, 1.22], ["O", -1.85, 0.07, 1.3], ["O", 1.85, -0.06, -1.29], ["Ga", 0.07, -0.01, -2.36], ["Ga", -0.05, 0.01, 2.36], ["Ga", -2.57, 1.48, -0.27], ["Ga", 2.58, -1.47, 0.27], ["Ga", -2.57, -1.46, 0.35], ["Ga", 0.01, -2.97, -0.32], ["Ga", 0.0, 2.97, 0.32], ["Ga", 2.58, 1.47, -0.34], ["O", -3.2, -0.14, -1.08], ["O", 3.21, 0.15, 1.08]], "+1": [["O", 0.88, 1.54, 1.3], ["O", 1.79, -0.13, -1.29], ["O", -0.98, 1.56, -1.28], ["O", 0.76, -1.7, 1.25], ["O", -1.92, 0.01, 1.24], ["O", -1.08, -1.6, -1.24], ["Ga", -0.12, -0.07, 2.31], ["Ga", -0.12, -0.07, -2.31], ["Ga", 2.48, 1.41, -0.31], ["Ga", -0.09, 2.9, 0.31], ["Ga", 2.46, -1.54, 0.29], ["Ga", -2.64, 1.41, -0.31], ["Ga", -0.1, -2.99, -0.3], ["Ga", -2.64, -1.52, 0.3], ["O", 3.11, 0.08, 1.09], ["O", 1.39, 2.79, -1.1]]}}}, "notes": {"on all the methods": ["Charges from +5 to −1 were calculated, in a supercell of 80 atoms whose images lie 10.0 Å apart. There, at one mean-value k-point, away from Γ, VASP relaxed 147 defect structures with PBEsol, and then, with r²SCAN, the best at each charge that the defect held. A relaxation stops, often at its first step in the second functional, once it is predicted to gain under 4 meV more in the first or 8 meV in the second (16 after its first step), and that gain is counted. One that runs out of steps may have up to 50 meV left. The size correction (after Kumagai and Oba) uses a static permittivity of 12.3 to 18.1 by axis. Of the structures in PBEsol, 104 began from random places, at charges of +5, +4, +3, +2 and +1, and three of these came to no usable end. An earlier best structure at each such charge was also relaxed further in PBEsol, towards a tolerance of 0.2 meV. Where PBEsol left other forms near the best there, the lowest few were relaxed in r²SCAN too. Last, nine in PBEsol began from the best structure of a nearby charge. That stage, with its finds carried to nearby charges, lowered the first supercell's own state by 0.37 eV at +5, 0.33 eV at +4 and 0.16 eV at +3. After all that, three more structures were supplied, since other runs of ours suggested a lower state or a further stable charge. At +5, +4 and +3 there were three that we had reached by relaxations, at this charge or others, from a structure that our searches by DFT had found for another guest in this crystal. Each was relaxed in r²SCAN in the first supercell and, if it was sound there, in the larger one, which decides. That lowered r²SCAN's own state by 0.46 eV at +5, 0.37 eV at +4 and 0.23 eV at +3. Each form that we had reached so was also tried in PBEsol at any nearby charge where it seemed promising, and only the best were supplied.", "But for what was supplied, only its likeliest places and some random ones were calculated, so a lower one may have been missed.", "A guest that takes a host atom's site, and leaves that atom between the others, can count as this defect too, but the search often misses such forms. The values aren't compared with those of the two as separate defects, which may cost less.", "At a charge of +5, +4 and +3 it has in effect taken one Ga's site in the first supercell, so the atom without a site is the host's.", "Only the nearest neighbours are listed, so longer bonds may be left out.", "Every value leaves out spin–orbit coupling, which in r²SCAN hardly changes the host's gap.", "The host was relaxed with its symmetry kept. On a coarser k-mesh that both codes took, VASP's gap with the supercell's PAW files differs from our DFT code's in HSE06 by −0.019 eV (−0.4%), and in DD-RSH-CAM by −0.041 eV (−0.7%). The conduction-band bottom is set by our DFT code's gap, so depths below it from VASP's cells would change by as much against VASP's own.", "DD-RSH-CAM's share of exact exchange comes from the electronic permittivity in r²SCAN, and wasn't made self-consistent. Fitted to the screening in the random-phase approximation on r²SCAN's bands, its inverse range is 1.53 Å⁻¹.", "The search can still miss a lower structure. In 91 settled defects of a random sample, twelve further random starting structures at each charge that they held lowered the least energy at some Fermi level by over 0.1 eV in 11, in r²SCAN's first supercell. The median of those falls was 0.4 eV (17% of the gap), and the largest 1.9 eV. Counting unstable charges too, 27 of 424 states fell by over 0.1 eV. This record's search had one more round than was tested there, and how often that still misses a structure wasn't measured.", "At a charge of +5, +4 and +3, the search's last stage replaced its earlier state, for a gain of under 0.5 eV. That earlier state could still be the lower in a larger supercell or a hybrid.", "To scale any error here, 0.1 eV is 2.2% of this crystal's gap in HSE06. The tests and other runs of ours that the methods' notes cite mostly used earlier builds of the programs."], "on r²SCAN": ["Aligned by the mean electrostatic potential, HSE06's valence-band top lies 0.80 eV below r²SCAN's, and its conduction-band bottom 0.29 eV above r²SCAN's, whose gap is 3.54 eV with the supercell's settings. Unless it is said below, a deep level stays put while those edges move, so its depth changes by that edge's shift.", "With r²SCAN, VASP also relaxed the states that are stable or nearly so in a larger supercell, of 190 atoms whose images lie 13.3 Å apart, and corrected them likewise. That changed their energies by −0.33 eV at +5, −0.06 eV at +4, 0.00 eV at +3, +0.01 eV at +2 and −0.04 eV at +1. The results include those changes, while the structures and the relaxation that follows a capture are the first cell's. Any other charge takes the change of the nearest one that was repeated. Counting from the valence-band top, the first cell alone gave (+5/+4) at 0.09 eV; (+4/+3) at 0.75 eV; (+3/+2) at 1.78 eV; (+2/+1) at 2.04 eV; (+1/0) shallow, about 0.018 eV from the conduction-band bottom by a hydrogen-like model. A still larger cell might move (+5/+4) by up to as much again, either way.", "The level (+1/0) is shallow: no deeper state of its electron was found by a search that began in PBEsol, and a hydrogen-like model with a calculated band mass of 0.26 free-electron masses binds it by roughly 0.018 eV.", "At a charge of +1, it has 6 O at 2.20 to 2.29 Å and 2 Ga at 2.32 Å. At a charge of +2, with one unpaired electron and 40% of the atoms' spin on one Ag, it has 6 O at 2.11 to 2.26 Å and 2 Ga at 2.37 Å. At a charge of +3, with two unpaired electrons and 39% of the atoms' spin on one Ag, it has 6 O at 2.06 to 2.25 Å, and one Ga atom has moved 2.9 Å away from it. At a charge of +4, with one unpaired electron and 60% of the atoms' spin on one Ag and one O, it has 6 O at 1.99 to 2.24 Å, and one Ga atom has moved 2.9 Å away from it. At a charge of +5, it has 6 O at 1.98 to 2.05 Å, and one Ga atom has moved 2.9 Å away from it.", "At a charge of +2 the defect can capture an electron from the conduction-band bottom, which frees 2.65 eV. The atoms then move, by 2.4 amu^½ Å in mass-weighted distance, and give 1.06 eV to phonons, so the emission peaks at 1.59 eV. Of that relaxation, 0.37 eV is the correction for the cell's size, mostly for the ions' polarisation beyond it. The motion and its forces are only those within the cell. By the forces that set off that motion, the phonons' mean energy is 69 meV, and so the Huang–Rhys factor is 15. That makes the band 0.64 eV wide at half its height in the cold, and 0.68 eV at 300 K. The two states' parabolas cross 0.60 eV up, which is the classical barrier to capture without light. Any error in HSE06's gap passes into these energies. Stiff modes rule the phonons' mean energy, so the Huang–Rhys factor is a lower bound. This isn't the light of a transition within Ag's own d or f shells, which wasn't calculated. In our tests of an earlier version of this method in GaN, emission peaks were 0.15 to 0.9 eV too low, or 4 to 26% of its gap.", "Where Ag has a partly filled d or f shell, its levels are less sure, since r²SCAN misplaces such a shell. At a charge of +5 the correction for the cell's size is 4.8 eV. It takes the charge as a point, and hasn't been tested here at so high a charge, so what rests on that state is less sure than usual.", "With the Fermi level at the valence-band top, the formation energy is 14.01 eV at a charge of −1. By these runs that charge is never stable, and in a larger cell the defect may not keep it.", "With the Fermi level less than 0.39 eV above the valence-band top its energy is below zero, so it would form until it had pushed the Fermi level back.", "The size correction reaches 4.8 eV in the first supercell, so the energy at a charge of +5, +4 and +3 is less sure. The level (+5/+4) lies inside r²SCAN's own valence band, and would leave the gap if it moved with that edge to HSE06's. The level (+4/+3) lies inside r²SCAN's own valence band, and would leave the gap if it moved with that edge to HSE06's. By this method, the last hole at a charge of +5 is bound hardly more deeply, if at all, than one that traps itself in the perfect crystal, which gains 0.56 eV with its self-interaction avoided. So it may belong or pass to the host, and that charge may not be stable. The charge +2 is stable by only 0.10 eV, which is within this method's error, so it may not be stable at all. HSE06 often makes so wide a gap too narrow, by a few tenths of an eV or, in the widest, by over 2 eV, so levels may lie further from one edge or both than is given, and one just inside the true gap may be missed. The edges' error also passes into the formation energies of charged states, and of those with a shallow or localised carrier.", "The chemical potentials rest on energies at 0 K in r²SCAN, by our DFT code, of the elements, the host and any competing phases, each relaxed within its symmetry and searched for lower magnetic states in small cells. Those phases were picked from lists of known and predicted crystals by earlier calculations and learned potentials' estimates, so one may have been missed. Unmeasured cells that seem to be only the host with a little of the guest weren't counted."], "on HSE06": ["Our DFT code then relaxed the perfect cell and ten of the defect's structures in HSE06, on the same lattice. The perfect cell's atoms hardly moved. The valence-band top and the gap of 4.64 eV are HSE06's by our DFT code for the crystal's own cell, whose atoms were relaxed likewise, but on a k-mesh and with its symmetry kept. That hardly changed the gap.", "At each structure's end our DFT code searched for a lower electronic state, with the net spin free. The atoms were held in that search, so it can miss a state that is lower only once they have moved. For the states that count it found none more than 0.03 eV lower.", "Last, this hybrid relaxed the defect straight from each supplied structure. At +5, +4 and +3 that gave the state that counts, whose gain on relaxing is from there.", "With r²SCAN, VASP also relaxed the states that are stable or nearly so in a larger supercell, of 190 atoms whose images lie 13.3 Å apart, and corrected them likewise. That changed their energies by −0.33 eV at +5, −0.06 eV at +4, 0.00 eV at +3, +0.01 eV at +2 and −0.04 eV at +1. HSE06 wasn't run in that cell, and its energies at those charges are given the same changes. A still larger cell might move a level by up to as much again, either way. Any other charge takes the change of the nearest one that was repeated.", "As the Fermi level rises through the gap, the defect's charge goes from +5 to +4, then +3, then +2, then +1, then 0. (+5/+4) lies 0.14 eV above the valence-band top and 4.50 eV below the conduction-band bottom. (+4/+3) lies 0.45 eV above the valence-band top and 4.19 eV below the conduction-band bottom. (+3/+2) lies 1.63 eV above the valence-band top and 3.01 eV below the conduction-band bottom. (+2/+1) lies 1.84 eV above the valence-band top and 2.79 eV below the conduction-band bottom. (+1/0) is shallow: no deeper state of its electron was found, and a hydrogen-like model with a calculated band mass of 0.26 free-electron masses binds it by roughly 0.018 eV. No negative state was found to be stable in the gap.", "Counting from the valence-band top, the study from r²SCAN's energies, in the same gap, has (+5/+4) at 0.37 eV; (+4/+3) at 0.80 eV; (+3/+2) at 1.80 eV; (+2/+1) at 1.99 eV; (+1/0) shallow, about 0.018 eV from the conduction-band bottom by a hydrogen-like model.", "At a charge of +1, it has 6 O at 2.19 to 2.28 Å and 2 Ga at 2.33 Å. At a charge of +2, with one unpaired electron and 44% of the atoms' spin on one Ag, it has 6 O at 2.10 to 2.25 Å and 2 Ga at 2.38 Å. At a charge of +3, with two unpaired electrons and 41% of the atoms' spin on one Ag, it has 6 O at 2.05 to 2.23 Å, and one Ga atom has moved 2.9 Å away from it. At a charge of +4, with one unpaired electron and 63% of the atoms' spin on one O and one Ag, it has 6 O at 1.96 to 2.23 Å, and one Ga atom has moved 2.9 Å away from it. At a charge of +5, it has 6 O at 1.96 to 2.00 Å, and one Ga atom has moved 2.9 Å away from it.", "The defect's own relaxation in HSE06 gained 0.08 eV at +5, 0.05 eV at +4, 0.03 eV at +3, 0.03 eV at +2, 0.02 eV at +1, 0.03 eV at 0 and 0.26 eV at −1.", "At a charge of +2 the defect can capture an electron from the conduction-band bottom, which frees 2.79 eV. The atoms then move, by 2.3 amu^½ Å in mass-weighted distance, and give 1.21 eV to phonons, so the emission peaks at 1.58 eV. Of that relaxation, 0.38 eV is the correction for the cell's size, mostly for the ions' polarisation beyond it. The motion and its forces are only those within the cell. By the forces that set off that motion, the phonons' mean energy is 72 meV, and so the Huang–Rhys factor is 17. That makes the band 0.69 eV wide at half its height in the cold, and 0.74 eV at 300 K. The two states' parabolas cross 0.51 eV up, which is the classical barrier to capture without light. Any error in HSE06's gap passes into these energies. Stiff modes rule the phonons' mean energy, so the Huang–Rhys factor is a lower bound. This isn't the light of a transition within Ag's own d or f shells, which wasn't calculated. This hybrid's light, as it's calculated here, wasn't checked against measurement.", "Where Ag has a partly filled d or f shell, its levels are less sure, since its starting structures and spins come mostly from semilocal functionals, and a hybrid too can misplace such a shell. That near the valence-band top, and at so high a charge, (+5/+4) may not lie in the gap at all, given the error of the correction for the cell's size. At a charge of +5 the correction for the cell's size is 3.0 eV. It takes the charge as a point, and hasn't been tested here at so high a charge, so what rests on that state is less sure than usual.", "A shallow level's depth isn't the hybrid's own, since the model takes the mass and permittivity that the study in r²SCAN used. The charge +2 is stable by only 0.11 eV, which is within this method's error, so it may not be stable at all. In the study in r²SCAN, the last hole at a charge of +5 is bound hardly more deeply, if at all, than one that traps itself in the perfect crystal, which gains 0.56 eV with its self-interaction avoided. So it may belong or pass to the host, and that charge may not be stable. HSE06 often makes so wide a gap too narrow, by a few tenths of an eV or, in the widest, by over 2 eV, so levels may lie further from one edge or both than is given, and one just inside the true gap may be missed.", "The search can miss holes that are trapped on separate anions, and the hybrid was given a further start for them only where its notes say so, on one choice of atoms. So a state with several holes may lie lower than any here, by some tenths of an eV or more, which would move or add levels on the valence band's side."], "on DD-RSH-CAM": ["Our DFT code then relaxed the perfect cell and ten of the defect's structures in DD-RSH-CAM, on the same lattice. The perfect cell's atoms moved by up to 0.01 Å, which gained 0.00 eV, and the defect's structures were given the same moves beforehand. The valence-band top and the gap of 5.89 eV are DD-RSH-CAM's by our DFT code for the crystal's own cell, whose atoms were relaxed likewise, but on a k-mesh and with its symmetry kept. That hardly changed the gap. DD-RSH-CAM's share of exact exchange falls from 100% at short range to 25% at long range, which is the inverse of the crystal's electronic permittivity, and is half way between at 0.3 Å.", "At each structure's end our DFT code searched for a lower electronic state, with the net spin free. The atoms were held in that search, so it can miss a state that is lower only once they have moved. For the states that count it found none more than 0.03 eV lower.", "Last, this hybrid relaxed the defect straight from each supplied structure. At +5, +4 and +3 that gave the state that counts, whose gain on relaxing is from there.", "With r²SCAN, VASP also relaxed the states that are stable or nearly so in a larger supercell, of 190 atoms whose images lie 13.3 Å apart, and corrected them likewise. That changed their energies by −0.33 eV at +5, −0.06 eV at +4, 0.00 eV at +3, +0.01 eV at +2 and −0.04 eV at +1. DD-RSH-CAM wasn't run in that cell, and its energies at those charges are given the same changes. A still larger cell might move a level by up to as much again, either way. Any other charge takes the change of the nearest one that was repeated.", "As the Fermi level rises through the gap, the defect's charge goes from +5 to +4, then +3, then +2, then +1, then 0. (+5/+4) lies 0.58 eV above the valence-band top and 5.32 eV below the conduction-band bottom. (+4/+3) lies 0.95 eV above the valence-band top and 4.94 eV below the conduction-band bottom. (+3/+2) lies 2.48 eV above the valence-band top and 3.42 eV below the conduction-band bottom. (+2/+1) lies 2.61 eV above the valence-band top and 3.28 eV below the conduction-band bottom. (+1/0) is shallow: no deeper state of its electron was found, and a hydrogen-like model with a calculated band mass of 0.26 free-electron masses binds it by roughly 0.018 eV. No negative state was found to be stable in the gap.", "Counting from the valence-band top, the study from r²SCAN's energies, in HSE06's gap of 4.6 eV, has (+5/+4) at 0.37 eV; (+4/+3) at 0.80 eV; (+3/+2) at 1.80 eV; (+2/+1) at 1.99 eV; (+1/0) shallow, about 0.018 eV from the conduction-band bottom by a hydrogen-like model. That puts (+5/+4) 4.27 eV, (+4/+3) 3.84 eV, (+3/+2) 2.84 eV and (+2/+1) 2.65 eV below HSE06's conduction-band bottom.", "At a charge of +1, it has 6 O at 2.19 to 2.27 Å and 2 Ga at 2.32 Å. At a charge of +2, with one unpaired electron and 44% of the atoms' spin on one Ag, it has 6 O at 2.09 to 2.25 Å and 2 Ga at 2.38 Å. At a charge of +3, with two unpaired electrons and 42% of the atoms' spin on one Ag, it has 6 O at 2.05 to 2.22 Å, and one Ga atom has moved 2.9 Å away from it. At a charge of +4, with one unpaired electron and 73% of the atoms' spin on one O and one Ag, it has 6 O at 1.96 to 2.29 Å, and one Ga atom has moved 2.9 Å away from it. At a charge of +5, it has 6 O at 1.95 to 2.00 Å, and one Ga atom has moved 2.9 Å away from it.", "The defect's own relaxation in DD-RSH-CAM gained 0.17 eV at +5, 0.14 eV at +4, 0.06 eV at +3, 0.06 eV at +2, 0.04 eV at +1, 0.08 eV at 0 and 0.06 eV at −1.", "At a charge of +2 the defect can capture an electron from the conduction-band bottom, which frees 3.28 eV. The atoms then move, by 2.3 amu^½ Å in mass-weighted distance, and give 1.31 eV to phonons, so the emission peaks at 1.97 eV. Of that relaxation, 0.38 eV is the correction for the cell's size, mostly for the ions' polarisation beyond it. The motion and its forces are only those within the cell. By the forces that set off that motion, the phonons' mean energy is 74 meV, and so the Huang–Rhys factor is 18. That makes the band 0.73 eV wide at half its height in the cold, and 0.78 eV at 300 K. The two states' parabolas cross 0.74 eV up, which is the classical barrier to capture without light. Any error in DD-RSH-CAM's gap passes into these energies. Stiff modes rule the phonons' mean energy, so the Huang–Rhys factor is a lower bound. This isn't the light of a transition within Ag's own d or f shells, which wasn't calculated. This hybrid's light, as it's calculated here, wasn't checked against measurement.", "Where Ag has a partly filled d or f shell, its levels are less sure, since its starting structures and spins come mostly from semilocal functionals, and a hybrid too can misplace such a shell. At a charge of +5 the correction for the cell's size is 3.1 eV. It takes the charge as a point, and hasn't been tested here at so high a charge, so what rests on that state is less sure than usual.", "A shallow level's depth isn't the hybrid's own, since the model takes the mass and permittivity that the study in r²SCAN used. The charge +2 is stable by only 0.06 eV, which is within this method's error, so it may not be stable at all. In the study in r²SCAN, the last hole at a charge of +5 is bound hardly more deeply, if at all, than one that traps itself in the perfect crystal, which gains 0.56 eV with its self-interaction avoided. So it may belong or pass to the host, and that charge may not be stable. In our tests on oxides of Zn, Cd or main-group metals, DD-RSH-CAM's gap was usually wider than the measured one, in nine of them by 0.7 eV on average. So this gap may be too wide, and levels may lie nearer one edge or both than is given.", "The search can miss holes that are trapped on separate anions, and the hybrid was given a further start for them only where its notes say so, on one choice of atoms. So a state with several holes may lie lower than any here, by some tenths of an eV or more, which would move or add levels on the valence band's side.", "No charge more positive than +5 was calculated, though it may reach one, so a level may be missing, and the formation energy too high."]}, "run_times": ["HSE06 single point, with a search for lower states, in our DFT code, 2 runs (80 to 81 atoms): 137 to 212 s each on 8 vCPUs (AMD EPYC, Intel Xeon).", "HSE06 relaxation, with a search for lower states, in our DFT code, 12 runs (80 to 81 atoms): 111 to 1,784 s each on 8 vCPUs (AMD EPYC, AMD EPYC 9755, Intel Xeon).", "HSE06 band edges of the host in our DFT code (10 atoms): 11 s on 16 vCPUs (AMD EPYC).", "HSE06 relaxation of the host's own cell in our DFT code (10 atoms): 19 s on 8 vCPUs (AMD EPYC).", "DD-RSH-CAM single point, with a search for lower states, in our DFT code, 2 runs (80 to 81 atoms): 271 to 341 s each on 8 vCPUs (AMD EPYC).", "DD-RSH-CAM relaxation, with a search for lower states, in our DFT code, 12 runs (80 to 81 atoms): 235 to 3,478 s each on 8 vCPUs (AMD EPYC, AMD EPYC 9755, Intel Xeon).", "DD-RSH-CAM band edges of the host in our DFT code (10 atoms): 16 s on 16 vCPUs (AMD EPYC).", "DD-RSH-CAM relaxation of the host's own cell in our DFT code (10 atoms): 51 s on 8 vCPUs (AMD EPYC).", "DD-RSH-CAM band edges of the host in our DFT code (10 atoms): 34 s on 8 vCPUs (AMD EPYC).", "HSE06 single point of a reference in our DFT code (1 atoms): 16 s on 8 vCPUs (AMD EPYC).", "r²SCAN single point, with a search for lower states, in our DFT code, 6 runs (80 to 81 atoms): 33 to 150 s each on 8 vCPUs (AMD EPYC, AMD EPYC 9755, Intel Xeon).", "r²SCAN single point of a reference in our DFT code (1 atoms): 4 s on 8 vCPUs (AMD EPYC).", "G₀W₀ of the host in our DFT code (10 atoms): 5 s on 16 vCPUs (AMD EPYC).", "G₀W₀ of a doped supercell in our DFT code, 2 runs (81 atoms): 57 to 114 s each on 16 vCPUs (AMD EPYC, AMD EPYC 9755)."]}